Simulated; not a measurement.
{"property": "adsorption energy", "adsorbate": "HNMe2", "adsorbate_name": "dimethylamine", "adsorbate_formula": "C2H7N", "surface": "bare Au(111)", "series": ["Adsorption of HNMe2 on the close-packed faces of bare metals, changing the metal"], "definition": "The energy of the slab with one adsorbate, less those of the relaxed clean slab and the free adsorbate, so that a negative one means binding. It has no zero-point, thermal or spin–orbit term.", "method": "Plane-wave PAW DFT, with a dipole correction and Gaussian smearing of 0.2 eV, extrapolated to none. r²SCAN+rVV10 relaxed the slabs at a cutoff of 570 eV with a shifted 2×2 mesh, and their energies are single points with a shifted 4×4 mesh. rev-vdW-DF2 and vdW-DF2 each relaxed the lowest structure and its references again, with no search of its own (so a looser form may be lower in it) and with the slab scaled to its own lattice, at 510 eV (570 for vdW-DF2). The free adsorbate is in a box, at Γ with 0.01 eV of smearing, relaxed from a conformer that the learned potential OrbMol chose. The DFT code's cutoffs are the middle of a smooth edge, and its single points have its search for lower electronic states. The slab's runs have no spin.", "slab": "The slab was cut from the bulk crystal, with 4 atomic layers. The lowest 2 are held at the bulk's places. Its cell has 64 Au, and one adsorbate on one side, which is 0.86 per nm².", "search": "The learned potential PET-MAD with D3 and another learned potential proposed poses from 240 starts and 48 further moves. DFT took a few steps in 10 trials, and went on to relax 2. The search was for the whole molecule, and didn't look for its reactions, whose products may lie much lower. Starts were put in contact, so a barrier may lie between the gas and a structure here.", "known_errors": "Against 16 measured energies of NH₃ and small organic molecules on Cu, Ag, Au and Pt, r²SCAN+rVV10 failed our check. It missed them by 0.22 eV on average (31% of their mean), always binding too strongly, and changes between like cases by 0.22 eV (42%). The other methods' errors in the energies were 11% in rev-vdW-DF2, 34% in vdW-DF2 and 55% in RPBE (4 cases). Against the RPA on its own structures, on Cu, Ru, Mo and TiN, r²SCAN+rVV10 bound molecules more strongly by 0.42 eV on average (44%, in 38 cases), and atoms and radicals by 0.45 eV (12%, in 17). rev-vdW-DF2 did so by 21% and 13%. In 70 random cases, two searches that were at least as thorough as this one differed by over 0.05 eV in five (by up to 1.2 eV, or about 50%), and in a sixth only one of them found a minimum with the molecule whole. So a lower structure is missed in a few per cent or more. In 25 cases, 1.3 to 2 times the area moved the energy by 0.02 eV on average (1%), and 0.19 at most. On ten metallic faces two more held layers moved CO's and O's energies by 0.06 eV on average (2%), and by 0.13 at most.", "notes": ["The slab lacks the real face's herringbone reconstruction."], "adsorption_energy_eV": {"r²SCAN+rVV10": -1.01, "rev-vdW-DF2": -0.87, "vdW-DF2": -0.73}, "agreement": "The 3 functionals agree on the sign. They span 0.28 eV, or 28% of r²SCAN+rVV10's value.", "log10_of_the_desorption_rate_per_s": {"about": "Only an estimate, which takes the binding energy for the barrier. Its prefactor of 1e16 per second is assumed, and could be off by two or three powers of ten. Each 0.1 eV of error in the energy is about another, and r²SCAN+rVV10 mostly binds too strongly, so the true rate is probably higher, and may lie outside the range. A reaction may come first.", "150 °C": {"r²SCAN+rVV10": 4, "range_over_the_functionals": [4, 7]}, "300 °C": {"r²SCAN+rVV10": 7, "range_over_the_functionals": [7, 10]}}, "in_r²SCAN+rVV10": {"geometry": {"about": "A bond here is a distance within 0.4 Å of the sum of two covalent radii, or 0.3 Å with H.", "binding": "Its N is bonded to 1 Au of the surface.", "bonds_to_the_surface": {"adsorbate N (which had bonds to 2 C and 1 H) to surface Au": {"ang": [2.36], "bond_index_ICOBI": [0.2]}}, "height_of_its_lowest_N_over_the_outermost_Au_ang": 2.42, "its_most_changed_bonds_free_and_adsorbed_ang": {"C–N": [[1.452, 1.467], [1.452, 1.467]]}, "angles_free_and_adsorbed_deg": {"at its bonded N": [[109.4, 109.4, 112.1], [109.2, 109.2, 111.8]]}, "largest_move_in_the_slab_but_for_H_ang": {"Au": 0.07}, "shortest_distance_to_its_periodic_images_ang": 7.89}, "parts_of_the_energy_eV": {"straining_the_slab": 0.04, "straining_the_adsorbate": 0.02, "joining_the_two_in_those_shapes": -1.07}, "rVV10's_term_within_the_whole_eV": -0.36, "bader_charges_e": {"net_on_the_adsorbate's_atoms": 0.17, "at_its_closest_bonds_before_and_after": {"adsorbate N (which had bonds to 2 C and 1 H)": [-1.03, -1.01], "surface Au": [-0.03, 0.09]}}, "dipole_of_the_free_adsorbate_debye": 0.97, "work_function_clean_and_covered_eV": [5.26, 4.32], "d_band_centre_of_the_clean_site_from_the_fermi_level_eV": {"Au": -3.66}, "other_relaxed_structures": [{"binding": "Its H is near enough to the surface's Au for a long or partial bond.", "closest_bonds": ["adsorbate H (which had bonds to 1 C) to surface Au, 2.31 Å"], "energy_from_the_same_zero_eV": -0.59}], "structure": {"about": "In Å, from the slab's nearest atom, with z along the outward normal.", "cell_ang": [[11.597, 0.0, 0.0], [-5.799, 10.044, 0.0], [0.0, 0.0, 28.0]], "adsorbate": ["C -0.21 -1.25 2.98", "N 0.19 0.01 2.35", "C -0.47 1.16 2.98", "H 0.37 -2.07 2.54", "H -0.05 -1.23 4.06", "H -1.26 -1.43 2.78", "H 1.20 0.12 2.43", "H -0.08 2.09 2.56", "H -0.31 1.16 4.07", "H -1.54 1.11 2.78"], "nearest_atoms_of_the_slab": ["Au 0.00 0.00 0.00", "Au 1.49 -2.54 -0.09", "Au -1.45 2.55 -0.10", "Au 2.95 -0.01 -0.08", "Au -1.46 -2.54 -0.09", "Au 1.48 2.54 -0.08", "Au -2.92 -0.01 -0.07", "Au 0.02 5.03 -0.06", "Au 0.02 -5.03 -0.07", "Au -4.34 2.51 -0.06"]}}, "as_the_other_functionals_relaxed_it": {"rev-vdW-DF2": {"lattice_longer_by_percent": 0.8, "bond_from_its_N_to_Au_ang": 2.39}, "vdW-DF2": {"lattice_longer_by_percent": 6.2, "binding": "Its N is near enough to the surface's Au for a long or partial bond.", "distance_from_its_N_to_Au_ang": 2.51}}, "orbital_levels_from_the_vacuum_eV": {"about": "An empty level within 1.2 eV of the vacuum is left out.", "r²SCAN+rVV10": {"free_adsorbate": {"highest_filled": -5.28}}}, "runs_below": "They are those on the slab with its adsorbate, and any that ran out of memory. The references' had like inputs, and are left out with their warnings. The first steps were stopped after six on purpose, which the DFT code can call a failure.", "run_times": ["relaxations with a learned potential, and not DFT (74 atoms): 18 s on one shared H100.", "search for poses with the learned potential PET-MAD-S 1.6.0 and D3 (74 atoms): 492 s on 16 vCPUs (Intel Xeon).", "r²SCAN+rVV10 first steps from several poses in the DFT code, 3 runs (74 atoms): 488 to 1,101 s each on 8 vCPUs (AMD EPYC).", "r²SCAN+rVV10 relaxation, 2 runs (74 atoms): 106 to 407 s each on 8 vCPUs (AMD EPYC, Intel Xeon).", "r²SCAN+rVV10 single point, 2 runs (74 atoms): 625 to 698 s each on 16 vCPUs (Intel Xeon).", "rev-vdW-DF2 relaxation (74 atoms): 840 s on 8 vCPUs (Intel Xeon).", "rev-vdW-DF2 single point (74 atoms): 117 s on 16 vCPUs (AMD EPYC).", "vdW-DF2 relaxation (74 atoms): 3,926 s on 8 vCPUs (Intel Xeon).", "vdW-DF2 single point (74 atoms): 104 s on 16 vCPUs (AMD EPYC)."]}